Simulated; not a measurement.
{"formula": "CaAu3Ge2", "space_group": "C2/m", "property": "optical response and colour of a metal", "method": {"name": "r²SCAN", "program": "dft", "known_error": "In our tests on 21 metals, its reflectance near 633 nm missed the measured one by 4 percentage points in the median, but by 19 to 28 in copper, TiN and AuAl₂, and in an earlier test by 38 in VN."}, "notes": ["The spectrum is that of independent particles, without local fields or spin–orbit coupling. The free electrons' damping isn't calculated, but taken as 0.1 eV. The transitions between bands are smeared by 0.1 eV, and their lifetimes, which would smooth peaks and dips, are left out.", "A reflectance is a flat surface's at normal incidence, and the colour is that of its mirror reflection in daylight. They and ε are means over polarisations. The film is free-standing and has that mean ε, and the sunlight is AM1.5G. The sphere is far smaller than the wavelength, and a value for a range is a mean over photon energy.", "r²SCAN puts the filled d bands of Au too high, so any transitions from them begin too low, in a true metal by some tenths of an eV.", "The lowest plasmon is taken as the first energy at which ε₁ rises through zero with an ε₂ under 2, or under 5 if that zero is sharp. The strongest peak of energy loss can lie far higher. Over 8 eV ε₁ often grazes zero, so the plasmon can be many eV wide, and another zero could have counted. Its energy hasn't been tested against measurement."], "values": {"unscreened_plasma_energy_of_free_electrons_eV": 4.43, "least_unscreened_plasma_energy_over_polarisations_eV": 3.53, "polarisation_of_plasmon_and_onset": "in the direction in which the crystal conducts best", "lowest_plasmon_eV": 12.47, "interband_onset_eV": null, "reflectance_percent": {"450 nm": 57, "550 nm": 61, "633 nm": 61, "650 nm": 60}, "permittivity_at_633_nm": {"ε1": -2.7, "ε2": 26}, "interband_ε2": {"0.5 eV": 58, "0.75 eV": 46, "1 eV": 40, "1.25 eV": 27, "1.5 eV": 24, "2 eV": 25, "3 eV": 11, "5 eV": 6.3}, "plasmonic_quality_−ε1/ε2_at_633_nm": 0.11, "colour_CIELAB": {"L*": 82, "a*": 0, "b*": 3, "C*": 3}, "sunlight_absorbed_by_an_opaque_piece_percent": 38, "daylight_through_a_10_nm_film_percent": 20, "width_of_hyperbolic_range_eV": 0.0, "absorption_of_a_small_sphere_in_water_um2_per_um3": {"400 to 700 nm": 16, "700 to 1350 nm": 4.7}, "mean_interband_ε2_from_800_to_2500_nm": 37}, "structure": {"cell": {"a": 16.114, "b": 4.502, "c": 6.836, "beta": 108.94}, "sites": [["Ca", "4i", 0.1238, 0, 0.1871], ["Au", "4i", 0.0637, 0, 0.7102], ["Au", "4i", 0.3132, 0, 0.0443], ["Au", "4i", 0.3572, 0, 0.4849], ["Ge", "4i", 0.226, 0, 0.6683], ["Ge", "4i", 0.4907, 0, 0.1922]], "relaxed_in": "r²SCAN", "starting_structure": "a calculated one from the Alexandria database"}, "ground_state": {"method": "r²SCAN", "program": "dft", "energy_above_hull_meV_per_atom": 59, "magnetic_order": "none"}, "notes_on_the_results": {"notes": ["The free electrons' plasma energy is 4.43 eV (4.9 at 33° from c, 4.7 along b and 3.5 at 52° from a). The plasmon is given for light polarised in the direction in which the crystal conducts best. With the transitions between bands, the lowest plasmon lies at 12.47 eV, where that polarisation's ε₁ rises through zero and ε₂, with the free electrons' part, is 1.2.", "For light polarised in the direction in which the crystal conducts best, the ε₂ of the transitions between bands is already over 1 at 0.3 eV, the lowest energy that is looked at, so no onset is given. A clear window, in which it stays under 1 just above the plasmon, is looked for only where the plasmon lies under 5 eV.", "At 633 nm, by axis, ε is −7.5 + 21i at 24° from c, −5.3 + 19i along b and 4.7 + 36i at 43° from a. Depending on the polarisation, the reflectance runs from 59 to 62%, a contrast of 3 points.", "The absorption of a small sphere of it in water has no strong, clear peak between 0.5 and 5 eV, but rises to 79 μm² per μm³ by 5 eV. The sphere's plasmon needs ε₁ near −3.5 and a small ε₂.", "From 0.60 eV to 2.05 eV, ε₁ is negative for one polarisation and positive for another, and that is the widest of several such stretches. But to count as hyperbolic it has to be larger in size than ε₂ in both, and no such range is 0.05 eV wide. Within that stretch it comes nearest at 1.52 eV, where ε is −9.3 + 22i at 22° from c and 12 + 27i at 41° from a.", "The remaining notes are on the crystal's structure and ground state.", "Another structure of this formula, one from Alexandria in space group C2/m too but with its atoms arranged differently, lies 10 meV per atom below the crystal."]}, "run_times": {"this_property": ["r²SCAN single point with independent-particle optics (12 atoms, 288 k-points, 175 bands, k·p interpolation between the k-points): 66 s on 16 vCPUs (AMD EPYC)."]}}